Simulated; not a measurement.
{"material": "amorphous Si₅₈C₃₀H₆N₆ at 2.078 g/cm³", "family": "covalent amorphous films", "design": {"base": "Si", "second": "H", "second_percent": 6, "third": "C", "third_percent": 30, "fourth": "N", "fourth_percent": 6, "packing": 83}, "nominal_atomic_percent": {"C": 30.0, "H": 6.0, "N": 6.0, "Si": 58.0}, "method": "One cell of this glass, which learned potentials quenched from the melt and DFT then relaxed. One cell's values scatter about the glass's. Springs hindered gas molecules from forming while it was hot, and where there is Si they also hinder any O from bonding to C or H. The density is an input. So fast a quench leaves far more dangling bonds than a real film has, and the composition may really crystallise or unmix. VASP then calculated the cells in r²SCAN+rVV10 at one k-point, without spin. A cell counts as relaxed if no force is over 0.15 eV/Å. A learned potential proposes how the ions follow a strain or a field, and directions in which it slides are pinned. That can leave one cell's modulus a fifth too high. The moduli are Voigt's averages, an upper bound. Neighbours are counted within 0.4 Å of the sum of their covalent radii but not across four-membered rings, and their means are over the atoms other than hydrogen. The mean bond length averages each kind of bond's median, and leaves out bonds to hydrogen. The formation energy is from the elements' crystals and molecules, whose runs had their own cutoff and k-meshes, with no correction. The electrons' responses are plain r²SCAN's. The spectrum is of independent electrons on a finer mesh, with the empty bands raised by HSE06's shift. The index is at 633 nm, from ε∞ in a finite field, with that spectrum's dispersion. A defect's absorption can pull a cell's index below √ε∞.", "check_against_measurements": {"summary": "Against measurements on deposited films, at their measured densities, this method's mean error, and its root-mean-square error in a change, were: Young's modulus 15% high and 31% (9 cases, and 4 with no value); index 31% high and 76% (10 cases, and 7 with no value); dielectric constant κ 4% low and 23% (13 cases, and 1 with no value). Over amorphous materials of all sorts, they were 1% high and 2% for 50 bond lengths, and 1% high and 13% for 53 coordination numbers. The index did no better than predicting no change. No formation energy or thermal conductivity was compared.", "properties": {"Young's modulus": {"bar": "missed, with an error in a change of 31%, against a bar of 22% and 143% for predicting no change", "least_change_taken_as_resolved": "37%"}, "dielectric constant κ": {"bar": "missed, with an error in a change of 23%, against a bar of 15% and 40% for predicting no change", "least_change_taken_as_resolved": "27%"}, "mean bond length": {"bar": "missed, with an error in a change of 2.7% among films, against a bar of 2% and 22% for predicting no change", "least_change_taken_as_resolved": "4%"}, "mean coordination number": {"bar": "missed, with an error in a change of 13% (15% among films), against a bar of 10% and 69% for predicting no change", "least_change_taken_as_resolved": "17%"}}, "failed": {"refractive index": "an error in a change of 76%, against a bar of 3.5% and 18% for predicting no change"}}, "atoms_in_the_cell": {"C": 31, "H": 7, "N": 7, "Si": 61}, "density_g_per_cm3": 2.078, "youngs_modulus_gpa": 109.81, "mean_coordination": 3.808, "mean_bond_length_angstrom": 2.019, "formation_energy_ev_per_atom": 0.183, "pressure_gpa": -5.677, "bulk_modulus_gpa": 51.2, "shear_modulus_gpa": 48.055, "hse06_gap_between_levels_at_gamma_ev": 0.406, "failures": ["It gave no response to a field. Its gap in r²SCAN is under 0.25 eV, which is too narrow for a finite field."], "structure_from_the_learned_potential": {"cubic_cell_side_angstrom": 12.052, "positions_angstrom": {"C": [[10.848, 9.711, 7.555], [4.405, 9.879, 7.345], [1.357, 4.589, 9.547], [7.421, 2.667, 7.951], [9.381, 7.814, 9.184], [1.736, 5.436, 12.037], [6.057, 7.834, 8.782], [1.461, 9.609, 8.969], [5.754, 0.224, 9.091], [10.696, 5.359, 10.737], [8.065, 9.59, 6.931], [12.044, 7.881, 11.155], [4.881, 4.892, 1.037], [4.33, 5.277, 9.977], [7.238, 9.785, 10.269], [0.029, 6.848, 8.239], [6.777, 0.24, 6.271], [2.824, 11.987, 8.985], [1.477, 2.292, 7.627], [9.03, 7.543, 11.77], [10.909, 6.185, 1.633], [7.536, 6.554, 2.148], [8.759, 4.31, 0.397], [3.874, 0.535, 6.455], [8.789, 0.029, 8.788], [4.057, 9.968, 10.484], [6.032, 7.477, 11.545], [6.098, 2.84, 10.828], [11.969, 2.788, 11.698], [7.584, 5.289, 9.771], [8.789, 2.327, 5.056]], "H": [[3.76, 9.859, 1.221], [7.372, 9.428, 0.974], [1.166, 10.89, 6.432], [10.718, 0.686, 3.78], [9.965, 7.327, 6.616], [2.546, 4.593, 2.521], [3.121, 6.851, 1.954]], "N": [[9.093, 2.789, 10.307], [3.131, 2.934, 11.464], [9.524, 11.578, 5.83], [10.511, 2.385, 7.936], [10.452, 10.248, 10.545], [11.93, 11.948, 8.658], [4.325, 2.595, 8.396]], "Si": [[7.911, 7.512, 3.894], [5.97, 6.338, 9.936], [11.686, 5.254, 9.219], [2.465, 5.949, 10.285], [0.256, 5.642, 6.737], [1.802, 4.109, 7.795], [7.802, 8.734, 8.696], [6.038, 6.404, 0.973], [4.603, 3.946, 11.336], [9.076, 6.209, 1.035], [8.21, 11.487, 7.03], [3.051, 1.396, 7.854], [10.311, 8.588, 10.751], [7.74, 4.564, 7.946], [7.266, 11.647, 10.035], [4.125, 4.348, 8.21], [0.449, 10.386, 7.626], [9.183, 3.707, 3.855], [2.995, 5.473, 1.419], [7.386, 5.237, 3.57], [5.308, 8.147, 7.081], [5.56, 8.915, 10.288], [1.606, 11.883, 0.089], [10.3, 3.633, 11.341], [5.983, 11.309, 4.806], [9.79, 9.831, 6.053], [11.84, 6.582, 4.602], [7.232, 2.114, 6.078], [3.549, 1.264, 11.929], [5.882, 2.12, 9.012], [5.317, 11.711, 7.329], [1.067, 7.818, 9.538], [5.613, 5.376, 6.656], [12.005, 1.584, 8.051], [7.56, 8.646, 11.785], [10.59, 7.868, 7.851], [7.747, 3.779, 10.886], [6.138, 1.252, 11.922], [11.74, 7.723, 2.462], [10.145, 8.256, 4.202], [10.367, 4.218, 7.565], [6.689, 1.535, 2.137], [2.899, 9.848, 0.003], [5.738, 3.747, 2.51], [1.265, 11.431, 9.823], [4.515, 1.328, 4.947], [11.125, 4.967, 3.135], [5.425, 3.546, 4.972], [9.005, 1.937, 8.78], [9.682, 0.854, 4.818], [3.738, 10.765, 5.691], [11.589, 1.227, 0.42], [4.258, 11.905, 10.175], [3.23, 10.136, 8.761], [11.921, 6.162, 12.0], [1.496, 3.7, 11.231], [8.219, 3.232, 1.813], [0.791, 8.829, 0.512], [9.095, 6.361, 10.268], [6.848, 9.043, 5.512], [10.33, 10.976, 9.075]]}}, "structure_relaxed_by_dft": {"cubic_cell_side_angstrom": 12.052, "positions_angstrom": {"C": [[10.797, 9.714, 7.629], [3.881, 9.164, 7.231], [1.342, 4.594, 9.548], [7.457, 2.744, 7.941], [9.351, 7.834, 9.235], [1.697, 5.419, 12.051], [6.068, 7.821, 8.803], [1.346, 9.623, 9.057], [5.772, 0.247, 8.98], [10.68, 5.379, 10.768], [8.027, 9.682, 6.984], [12.008, 7.897, 11.202], [4.853, 4.852, 1.022], [4.301, 5.29, 9.96], [7.203, 9.811, 10.284], [12.041, 6.868, 8.269], [6.957, 0.481, 6.118], [2.795, 11.88, 8.784], [1.469, 2.293, 7.592], [8.978, 7.574, 11.818], [10.868, 6.29, 1.676], [7.465, 6.508, 2.245], [8.748, 4.348, 0.436], [3.902, 0.47, 6.332], [8.792, 0.076, 8.815], [4.014, 9.954, 10.393], [5.975, 7.491, 11.593], [6.073, 2.853, 10.8], [11.936, 2.774, 11.694], [7.566, 5.315, 9.824], [9.091, 2.427, 5.102]], "H": [[3.815, 9.833, 1.15], [7.309, 9.46, 0.994], [1.086, 10.841, 6.429], [10.974, 0.659, 3.92], [9.901, 7.364, 6.632], [2.516, 4.413, 2.478], [3.07, 6.726, 2.079]], "N": [[9.076, 2.81, 10.355], [3.12, 2.912, 11.434], [9.615, 11.612, 5.898], [10.507, 2.438, 7.981], [10.419, 10.28, 10.603], [11.905, 11.966, 8.671], [4.317, 2.587, 8.314]], "Si": [[7.939, 7.603, 3.988], [5.954, 6.348, 9.977], [11.668, 5.262, 9.239], [2.438, 5.955, 10.299], [0.268, 5.691, 6.764], [1.783, 4.109, 7.795], [7.767, 8.773, 8.741], [5.991, 6.382, 1.006], [4.571, 3.942, 11.302], [9.011, 6.248, 1.082], [8.231, 11.594, 7.046], [3.04, 1.345, 7.703], [10.266, 8.624, 10.798], [7.735, 4.639, 8.006], [7.239, 11.68, 10.019], [4.112, 4.347, 8.204], [0.398, 10.388, 7.662], [9.366, 3.6, 3.711], [2.957, 5.382, 1.437], [7.671, 5.315, 3.757], [5.252, 7.941, 7.104], [5.53, 8.923, 10.265], [1.667, 11.951, 0.038], [10.273, 3.653, 11.384], [6.172, 11.337, 4.749], [9.777, 9.869, 6.126], [12.008, 6.703, 4.606], [7.428, 2.305, 6.004], [3.649, 1.225, 11.804], [5.882, 2.162, 8.974], [5.498, 0.091, 7.124], [1.007, 7.842, 9.572], [5.654, 5.454, 6.731], [11.995, 1.609, 8.064], [7.504, 8.671, 11.803], [10.539, 7.874, 7.895], [7.723, 3.796, 10.918], [6.131, 1.241, 11.904], [11.731, 7.872, 2.46], [10.185, 8.328, 4.247], [10.371, 4.249, 7.556], [6.665, 1.424, 2.104], [2.945, 9.918, 11.997], [5.701, 3.575, 2.354], [1.285, 11.441, 9.791], [3.852, 0.074, 4.426], [10.948, 5.218, 3.235], [6.022, 4.026, 4.818], [9.003, 1.976, 8.82], [9.912, 0.896, 4.919], [4.193, 10.521, 6.042], [11.575, 1.194, 0.422], [4.203, 11.883, 9.975], [3.118, 9.951, 8.661], [11.886, 6.163, 12.039], [1.481, 3.667, 11.215], [8.083, 3.27, 1.825], [0.921, 8.736, 0.479], [9.062, 6.388, 10.326], [6.78, 9.132, 5.601], [10.308, 11.006, 9.123]]}}, "run_times": ["melt and quenches on learned NEPs in LAMMPS, and an anneal on PET-MAD-S 1.6, 6 runs (102 to 106 atoms): 4,521 to 5,023 s each on 4 vCPUs (AMD EPYC).", "r²SCAN+rVV10 relaxation in VASP, 4 runs (103 to 106 atoms): 816 to 2,000 s each on 16 vCPUs (AMD EPYC).", "r²SCAN response to a field in VASP, with no result, 2 runs: 64 to 97 s each on 16 vCPUs (AMD EPYC, Intel Xeon).", "r²SCAN+rVV10 elastic constants in VASP, 4 runs (103 to 106 atoms): 945 to 1,799 s each on 16 vCPUs (AMD EPYC, Intel Xeon).", "HSE06 levels in VASP, 3 runs (103 to 106 atoms): 99 to 193 s each on 16 vCPUs (AMD EPYC, Intel Xeon).", "r²SCAN optical spectrum in VASP, 3 runs (103 to 106 atoms): 405 to 1,109 s each on 16 vCPUs (AMD EPYC, Intel Xeon).", "r²SCAN response to a field in VASP (103 atoms): 2,305 s on 16 vCPUs (AMD EPYC).", "r²SCAN+rVV10 force constants in VASP (103 atoms): 773 s on 16 vCPUs (AMD EPYC)."]}